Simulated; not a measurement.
{"formula": "ZrMo2O8", "space_group": "C2/c", "property": "effective masses", "method": {"name": "r²SCAN without spin–orbit coupling or phonons, as the bare bands' conductivity masses, averaged over each edge's carriers at 300 K", "program": "The DFT code and BoltzTraP2 26.3.1"}, "notes": ["A carrier's mass is the harmonic mean over directions.", "The distance to the next band is the least at one k-point, among the states within 0.1 eV of the edge.", "Coordinates of k are in the reciprocal axes of the conventional cell.", "The remaining notes are on the crystal's structure and ground state.", "In a wide-gap oxide of Ti, V, Nb, Ta, Mo or W, the gap in r²SCAN is typically 0 to 15% below the measured edge of absorption, by our tests."], "caution": "Some of these results are doubtful; see the notes after them.", "structure": {"cell": {"a": 11.483, "b": 7.919, "c": 7.48, "beta": 122.29}, "sites": [["Zr", "4e", 0, 0.0198, 0.25], ["Mo", "8f", 0.2172, 0.2782, 0.7584], ["O", "8f", 0.0939, 0.1134, 0.5805], ["O", "8f", 0.1324, 0.4619, 0.6655], ["O", "8f", 0.1465, 0.2036, 0.2871], ["O", "8f", 0.1536, 0.1646, 0.9384]], "relaxed_in": "r²SCAN", "starting_structure": "a measured one from the Crystallography Open Database"}, "values": {"electron_mass_mₑ": 2.0, "electron_masses_by_direction_mₑ": {"at 14° from c": 1.2, "at 14° from the normal to the bc plane": 2.7, "along b": 2.9}, "electron_density_of_states_mass_mₑ": 2.0, "effective_density_of_conduction_states_at_300_K_per_cm3": 7.1e+19, "conduction_bottom_at": "Γ", "distance_to_the_next_conduction_band_eV": 0.15, "hole_mass_mₑ": 3.5, "hole_masses_by_direction_mₑ": {"at 7° from a": 2.5, "along b": 4.5, "at 7° from the normal to the ab plane": 4.6}, "hole_density_of_states_mass_mₑ": 5.8, "effective_density_of_valence_states_at_300_K_per_cm3": 3.5e+20, "valence_top_at": "zone-boundary point k = (1, 0, 0)", "distance_to_the_next_valence_band_eV": 0.0}, "ground_state": {"method": "r²SCAN", "program": "dft", "energy_above_hull_meV_per_atom": 0, "magnetic_order": "none"}, "notes_on_the_results": {"on_the_method": {"known_error": "We have no test on bands as narrow as its holes', whose masses depend strongly on the functional, and whose real carriers often hop as small polarons, while in our tests the electrons' masses of 12 semiconductors were 8% off HSE06's."}}, "run_times": {"this_property": ["r²SCAN single point with band energies, 5 runs (22 atoms, 36 k-points): from 15 s (bands at 68 k-points) to 29 s (bands at 297 k-points) on 16 vCPUs, summing to 1.9 min.", "BoltzTraP2, band interpolation and Boltzmann transport (22 atoms, 11 bands, 587 irreducible k-points): 8 s on 4 vCPUs (AMD EPYC).", "Together these used 32 vCPU-minutes."]}}